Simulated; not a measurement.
{"formula": "La2Mg12In7", "space_group": "P-3", "property": "orbital make-up of the electronic states", "method": {"name": "r²SCAN, with Löwdin's projections of the states", "program": "our DFT code", "known_error": "In our tests on 61 crystals, our DFT code and VASP agreed within 0.05 eV on a centre and 1 point on a share nine times in ten, but another choice of orbitals often changes a share by 10 to 60% of itself, and typically moves a centre by 0.1 eV, or by 0.3 for an early metal's d and 0.7 for a metal's p."}, "notes": ["Our DFT code projects the states on free atoms' orbitals, made orthogonal by Löwdin's method, and our own script averages over energy, so counts and shares are approximate.", "A shell's centre is the mean energy of the middle 80% of its filled states, over all its element's atoms, and its marks are the means around their 10% and 90% points. Its count includes its share of the bonds, so a formally empty shell has one too.", "Energies are from the Fermi level, and states are counted down to −12 eV, or −17 for La 5d, In 5s and In 5p. A shell may have gaps between its marks, so its centre is a mean and needn't be a level. Weight in a distant band can pull a mark far out, and the centre too.", "Densities of states are of both spins, and are converged to about 5%, except beside narrow peaks and in dips. Those at the Fermi level are averaged over about 0.1 eV, so beside a steep edge they take in its tail.", "The rest of the states lies in shells that aren't named, such as most elements' outer s, or in no orbital, as between the atoms. Most metals' empty p shells aren't projected on, so their neighbours' counts and shares take in part of that weight.", "The d shell of La is wide enough to take in part of the neighbours' states, so its weight in the filled states and at the Fermi level can be too high.", "The f shell of La is empty in the free atom, so its count is mixed in from other states, and its weight in the filled states and at the Fermi level depends much on the projection.", "These states are calculated without spin–orbit coupling, which would split In 5p."], "structure": {"cell": {"a": 11.604, "c": 4.534}, "sites": [["La", "2d", "1/3", "2/3", 0.2384], ["Mg", "6g", 0.042, 0.4283, 0.7495], ["Mg", "6g", 0.1111, 0.2676, 0.2503], ["In", "1a", 0, 0, 0], ["In", "6g", 0.1343, 0.7103, 0.7459]], "relaxed_in": "r²SCAN", "starting_structure": "a calculated one from the Alexandria database"}, "values": {"filled_shells": {"La 5d": {"electrons_per_atom": 2.3, "centre_eV": -1.83, "lower_mark_eV": -5.4, "upper_mark_eV": -0.3}, "La 4f": {"electrons_per_atom": 0.1, "centre_eV": -0.97, "lower_mark_eV": -3.1, "upper_mark_eV": -0.1}, "In 5s": {"electrons_per_atom": 1.5, "centre_eV": -5.77, "lower_mark_eV": -7.3, "upper_mark_eV": -2.4}, "In 5p": {"electrons_per_atom": 3.4, "centre_eV": -1.97, "lower_mark_eV": -4.2, "upper_mark_eV": -0.4}}, "states_at_the_fermi_level_per_eV_per_atom": 0.4, "mean_states_per_eV_per_atom_in_ranges_from_the_fermi_level": {"−1.5 to 0 eV": 0.48, "−0.3 to 0 eV": 0.43, "0 to 0.3 eV": 0.39, "0 to 1.5 eV": 0.47}, "shares_at_the_fermi_level_percent": {"In 5p": 60, "La 5d": 16, "La 4f": 3, "In 5s": 3, "the rest": 18}, "states_at_the_fermi_level_per_eV_per_atom_of_its_element": {"La 5d": 0.67, "La 4f": 0.13, "In 5s": 0.036, "In 5p": 0.72}}, "ground_state": {"method": "r²SCAN", "program": "our DFT code", "energy_above_hull_meV_per_atom": 31, "magnetic_order": "none"}, "notes_on_the_results": {"notes": ["Within 1.5 eV of the Fermi level the density of states, per eV and atom and averaged over about 0.1 eV, is highest (1.21) at the upper end of that range. Within 1.5 eV of the Fermi level it is lowest (0.27) at +0.45 eV."]}, "run_times": {"this_property": ["Our DFT code, r²SCAN single point with density of states (21 atoms, 128 k-points, 735-point k-mesh for the density of states): 52 s on 16 vCPUs (AMD EPYC)."]}}